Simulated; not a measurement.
{"formula": "Li4CuTeO6", "space_group": "C2", "property": "band gap", "method": {"name": "HSE06, without phonons or spin–orbit coupling, but for the values that name the coupling", "program": "dft", "known_error": "In our tests on nine magnetic oxides of copper, HSE06's gap was always wider than the measured one, by 1.4 eV on average."}, "notes": ["Whether the gap is direct is judged in the zone of the magnetic cell, which is twice as large as the crystal's primitive cell and folds its bands.", "Excitations within a partly filled d shell can absorb light far below this gap.", "That is with the moments along c, and is only an estimate, since a magnet's band edges may be other states in the two methods.", "The remaining notes are on the crystal's structure and ground state.", "r²SCAN can choose the wrong magnetic order, or give one to a crystal that really has none."], "structure": {"cell": {"a": 5.368, "b": 8.675, "c": 5.254, "beta": 114.04}, "sites": [["Li", "2a", 0, 0, 0], ["Li", "2a", 0, 0.322, 0], ["Li", "2a", 0, 0.6504, 0], ["Li", "2b", 0, 0.4848, 0.5], ["Cu", "2b", 0, 0.1541, 0.5], ["Te", "2b", 0, 0.8161, 0.5], ["O", "4c", 0.2207, 0.9805, 0.7371], ["O", "4c", 0.2254, 0.6663, 0.7548], ["O", "4c", 0.2316, 0.8163, 0.295]], "relaxed_in": "r²SCAN", "starting_structure": "a calculated one from the Open Quantum Materials Database"}, "values": {"band_gap_eV": 3.97, "gap_type": "indirect", "least_direct_gap_eV": 4.02, "band_gap_with_spin_orbit_eV": 3.96, "sizes_of_the_largest_moments_within_atomic_spheres_μB": {"Cu": 0.75}}, "ground_state": {"method": "r²SCAN", "program": "dft", "energy_above_hull_meV_per_atom": 9, "band_gap_eV": 1.35, "band_gap_with_spin_orbit_eV": 1.34, "magnetic_order": "antiferromagnetic"}, "notes_on_the_results": {"notes": ["The gap with spin–orbit coupling is HSE06's, less the 0.01 eV that the coupling takes from the gap in r²SCAN on this structure."]}, "run_times": {"this_property": ["HSE06 single point with band energies (24 atoms, 32 k-points, bands at 6 k-points, spin-polarised): 96 s on 16 vCPUs (Intel Xeon)."]}}